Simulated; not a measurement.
{"capacitor": "A film of wurtzite GaN (0001), 8 cation planes thick, at the polar bulk's lattice, between LaO-ended LaNiO₃(001) electrodes", "model": "It's a periodic stack at 0 K, which starts as one domain with abrupt, coherent interfaces, though the search may move their outermost anions. One slab of the electrode joins the film's top to the next image's bottom, which shorts the capacitor. The cell's area is 43.8 Å², each plane has 5 of the film's cations, and the electrodes are strained onto it. Unless a change is named, the film starts stoichiometric, in whole bilayers. Polarisation is counted from the flat, layered form's, so it points to the metal-polar face.", "method": "Plane-wave PAW DFT in VASP 6.6.1 at 520 eV, with 4 irreducible k-points, Gaussian smearing of 0.15 eV and no spin. For each face the learned potential PET-MAD proposed structures, from a basin-hopping search of the registry and the outermost atoms' places, at one orientation of the electrode. Where it found several low ones, they were ranked by three DFT steps each, in a film of 6 cation planes whose middle was held as in the bulk. The whole stack's atoms and its third cell vector were then relaxed in r²SCAN+rVV10, with PET-MAD proposing the steps. Every other method is a single point on that structure. A barrier is the distance from the Fermi level to the film's band edge, extrapolated to its outermost cations along the straight line of the electrostatic potential at its middle's atoms, whose slope is the field. In a polar (001) fluorite that line is fitted with a tail from each face, which falls to 31% a plane, so its field is the one that the middle would have without the faces' distortions. r²SCAN+rVV10's edges are those of a crystal that repeats the film's middle, on a Γ-centred mesh and without spin–orbit coupling. Each other method's edges are those, moved by its difference from r²SCAN+rVV10 in the bulk. r²SCAN+rVV10, PBEsol, LDA and RPBE, whose gaps are too small, are each self-consistent in the whole stack. The values with HSE06's edges keep r²SCAN+rVV10's potential and Fermi level in the stack. The polarisation is the Berry phase of the crystal that repeats the middle, and the displacement field adds the electrons' response to the film's field, by PBEsol's optical permittivity. A layer's offset is null where it lacks a fifth or more of the bulk's anions. A contact is a pair within 1.2 times the sum of its covalent radii, and isn't a bond where anions lie between two metals.", "known_errors": "These ideal interfaces miss our marks against measured ones, which are rough, oxidised and full of defects. Our 52 barriers with HSE06's edges are a mean of 0.6 eV (28%) off, counting three that we couldn't calculate as wholly wrong, and their changes between electrodes 0.47 eV (94%), with 71% of signs right. In GaN the Fermi level always came out too near the valence band, by up to 1.2 eV. In our own tests, HSE06 in the whole stack differed from its edges alone by a mean of 0.15 eV, and by up to 0.7 (25%). An electrode twice as thick moved two stacks' barriers by up to 0.07 eV (3%), and Quantum ESPRESSO matched VASP's PBEsol barriers to a mean of 0.01 eV (under 1%). The barriers' changes on switching also miss our mark. Eight are a mean of 0.7 eV (130%) from measured ones, which is worse than guessing no change. SrRuO₃'s screening length on BaTiO₃ is 2.1 and 3.4 times two measured ones. An electrode twice as thick moved two stacks' changes by 0.05 eV (14 and 10%). Faces of nearly the same energy can have very different barriers, and the search can miss a lower one. Between HfO₂, Hf₀.₅Zr₀.₅O₂ and ZrO₂ on one electrode, beyond the usual shift between those films, 30% of the barriers differed by over 0.25 eV (14% of their mean), and the worst by 2.5 eV, which can reverse the change on switching. So such a difference may come from the face that was found, and not from the film or electrode.", "numerical_checks": "The relaxation took 5 DFT points, and left a largest force of 0.020 eV/Å. A single point with spin ended with moments of up to 1.28 µB, on Ni, and an energy 1.656 eV a cell lower. A finer k-mesh moves PBEsol's barriers by up to 0.008 eV (0.4% of its gap), and the voltage across the film from -0.891 to -0.894 V (by 0%). Spin moves r²SCAN+rVV10's barriers by up to 0.073 eV (3.1% of its gap), and the voltage across the film from -0.919 to -0.943 V (by 3%).", "doubts": ["Some of these results are doubtful; see the notes after them."], "the_film's_bulk": {"lattice": "stress-free", "atoms_in_its_cell": 4, "that_cell's_r²SCAN+rVV10_edges_A": [3.181, 3.181, 5.181], "angles_deg": [90.0, 90.0, 120.0], "gaps_eV": {"r²SCAN+rVV10": 2.32, "PBEsol": 1.91, "LDA": 1.96, "RPBE": 2.01, "TASK": 3.0, "HSE06": 3.25}, "the_polar_phase's_r²SCAN+rVV10_polarisation_across_the_film_uC_per_cm2": 133.9, "its_PBEsol_optical_permittivity": 5.9}, "the_electrodes": {"crystal": "cubic perovskite LaNiO₃", "face": "LaO-ended LaNiO₃(001)", "r²SCAN+rVV10_bulk_a_b_c_A": [3.795, 3.795, 3.795], "principal_strains_to_fit_the_film_percent": [2.7, -1.2], "atomic_planes": 7, "atoms_in_its_first_plane": {"O": 3, "La": 3}}, "on_switching": {"about": "The downward state is the upward one inverted. Each polarity has its own lowest interfaces, so these include any change in their bonding or registry, which a real electrode may not follow. The effective screening length is ε₀ times the barrier's change over the displacement field's, and is negative where that bonding outweighs the imperfect screening.", "either_electrode": {"electron_barrier_with_the_polarisation_pointing_away_less_towards_it_eV": {"r²SCAN+rVV10": 0.92, "PBEsol": 0.89, "LDA": 0.91, "RPBE": 0.89, "the_methods_agree_in_sign": "yes", "PBEsol_on_a_finer_k-mesh": 0.89, "r²SCAN+rVV10_with_spin": 0.94}, "r²SCAN+rVV10_effective_screening_length_A": 0.032}}, "polarised_upwards": {"outcome": "It stays polar, with 98% of the bulk's polarisation across its middle.", "between_the_outermost_cation_planes_A": 18.1, "barriers_at_the_bottom_and_top_eV": {"HSE06's edges on r²SCAN+rVV10's line-up": {"for_electrons": [1.89, 0.97], "for_holes": [1.38, 2.3]}, "r²SCAN+rVV10": {"for_electrons": [1.51, 0.6], "for_holes": [0.82, 1.74]}, "PBEsol": {"for_electrons": [1.22, 0.33], "for_holes": [0.7, 1.59]}, "LDA": {"for_electrons": [1.28, 0.37], "for_holes": [0.7, 1.61]}, "RPBE": {"for_electrons": [1.29, 0.4], "for_holes": [0.74, 1.63]}, "PBEsol_on_a_finer_k-mesh": {"for_electrons": [1.23, 0.34], "for_holes": [0.69, 1.59]}, "r²SCAN+rVV10_with_spin": {"for_electrons": [1.47, 0.52], "for_holes": [0.87, 1.81]}}, "upward_field_in_the_film_MV_per_cm": {"r²SCAN+rVV10": -5.1, "PBEsol": -4.9, "LDA": -5.0, "RPBE": -4.9}, "r²SCAN+rVV10_in_the_middle": {"upward_polarisation_of_its_structure_at_no_field_uC_per_cm2": 131.4, "upward_displacement_field_uC_per_cm2": 128.7, "strain_across_the_film_percent": -0.1}, "r²SCAN+rVV10_cation_planes_from_the_bottom": {"height_A": [0.0, 2.59, 5.17, 7.76, 10.35, 12.94, 15.53, 18.1], "cations'_offset_above_their_layer's_anions_A": [0.95, 0.62, 0.62, 0.63, 0.63, 0.62, 0.63, 0.61], "that_offset_in_the_bulk_A": [0.64, 0.64, 0.64, 0.64, 0.64, 0.64, 0.64, 0.64], "states_at_the_Fermi_level_per_eV_and_cation": [0.044, 0.0028, 0.00047, 0.00027, 0.00096, 0.0044, 0.029, 0.19], "cations'_mean_Bader_charge_e": [1.62, 1.62, 1.62, 1.62, 1.62, 1.62, 1.61, 1.45]}, "r²SCAN+rVV10_structure": {"formula": "N40Ga40O30La12Ni9", "cell_A": [[0.0, 5.51, 0.0], [-7.953, 2.755, 0.0], [2.867, -1.114, 35.447]], "only_these_atoms_are_printed": "those from 0.7 Å inside the outermost cations' planes to 3.7 Å outside"}}, "notes_on_the_results": {"doubts": ["In this stack, the bottom electrode's plane 1, counted from the film, rearranged, with atoms 1.5 Å (rms) from its crystal's sites.", "In this stack, the top electrode's plane 1, counted from the film, rearranged, with atoms 0.9 Å (rms) from its crystal's sites.", "In this stack, the bottom face reacted in the search and isn't abrupt, as the electrode took 1 of the film's N in each cell, against 5 of its cations in a plane."]}, "run_times": ["r²SCAN+rVV10 relaxation of the film's bulk crystal in VASP (4 atoms): 376 s on 32 vCPUs (AMD EPYC).", "r²SCAN+rVV10, PBEsol, LDA, RPBE, TASK band edges of the film's bulk crystal in VASP (4 atoms): 32 s on 32 vCPUs (AMD EPYC).", "HSE06 band edges of the film's bulk crystal in VASP (4 atoms): 191 s on 32 vCPUs (AMD EPYC).", "r²SCAN+rVV10 Berry phases and PBEsol optical permittivity of the film's bulk crystal in VASP (4 atoms): 230 s on 32 vCPUs (AMD EPYC).", "r²SCAN+rVV10 relaxation of an electrode's bulk crystal in VASP (5 atoms): 540 s on 16 vCPUs (AMD EPYC).", "search for an interface's structure with the learned potential PET-MAD, 2 runs (91 atoms): 558 to 615 s each on 32 vCPUs (AMD EPYC).", "first relaxation of a capacitor with the learned potential PET-MAD, 8 runs (111 to 131 atoms): 17 to 26 s each on 8 vCPUs (AMD EPYC, Intel Xeon).", "r²SCAN+rVV10 relaxation of a capacitor in VASP, with steps from PET-MAD, 8 runs (111 to 131 atoms): 4,043 to 13,373 s each on 32 vCPUs (AMD EPYC, Intel Xeon).", "r²SCAN+rVV10 single point of a capacitor in VASP, with Bader charges by critic2 (131 atoms): 4,487 s on 32 vCPUs (AMD EPYC).", "PBEsol, LDA, RPBE single points of a capacitor in VASP (131 atoms): 1,973 s on 32 vCPUs (AMD EPYC).", "PBEsol single point of a capacitor in VASP (131 atoms): 1,262 s on 32 vCPUs (AMD EPYC).", "r²SCAN+rVV10 single point of a capacitor with spin in VASP (131 atoms): 5,140 s on 32 vCPUs (Intel Xeon).", "single points of a capacitor in VASP, with no result: 2,740 s on 32 vCPUs (Intel Xeon).", "r²SCAN+rVV10 band edges and Berry phase of a crystal that repeats the film's middle in VASP (4 atoms): 32 s on 32 vCPUs (AMD EPYC)."]}